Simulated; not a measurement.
{"property": "core-level binding energies and their shifts (XPS)", "surface": "bare GaN(10-10)", "species": "What this step leaves on the surface.", "step": "Dissociative adsorption, on bare GaN(10-10): H₂ dissociates at a bond to H", "equation": "H₂ → H* + H*", "notation": "A star marks what is bound to the surface.", "molecules": ["H₂, hydrogen"], "structure_from": "r²SCAN+rVV10 in our DFT code relaxed it, after a search with a learned potential. In that functional the step's energy is -1.93 eV, where a negative one is downhill. That doesn't show that the step occurs, and the product may have lower forms.", "series": ["Core levels after a step on several surfaces: H₂ dissociates at a bond to H, changing the surface", "Core levels after a step on bare GaN(10-10): HY dissociates at a bond to H, changing the molecule HY"], "slab": "The slab was cut from the bulk crystal, with 4 bilayers and a bare, relaxed back. The lowest 2 are held. Here its cell has 48 Ga, 48 N and 2 H in all, on 0.99 nm², which makes 1.01 of the added species per nm².", "definition": "A binding energy is the energy that takes one electron out of that atom's core shell, with the other electrons relaxed and the nuclei held, as in the main line of an X-ray photoelectron spectrum (XPS). It counts from the clean face's vacuum level, with the substrate's own lines held where they are on the clean face, as spectra are aligned in practice. A measured spectrum counts from the sample's Fermi level, and so lies several eV lower, so it's the distances between the lines here, the substrate's included, that compare with one. A shift is this line less the other, so that a positive one is a higher binding energy. Its initial-state part is the change in the depth of the shell's Kohn–Sham level without a hole, and its final-state part is the rest, which is negative where the hole is better screened. Satellites, multiplets and vibrations are left out.", "method": "Plane-wave PAW DFT in VASP 6.6.1, in r²SCAN, HSE06 and PBEsol, all on that one structure, with a cutoff of 450 eV, real-space projectors, Gaussian smearing of 0.05 eV, the Γ point, and the Coulomb kernel cut off across the vacuum. The PAW files are Ga_d, N_GW and H. Each energy is the difference of two self-consistent total energies, with and without the hole (ΔSCF). The hole is spherical and has no spin, and the rest of the core is frozen. The runs have no spin. The electron leaves the slab. Our own classical correction turns the thin slab, with a hole in every cell, into a thick solid with one hole. It treats the hole as a charge in a layered dielectric (after Komsa and Pasquarello, Phys. Rev. Lett. 110, 095505, 2013), whose permittivity is the slab's own answer to a field in r²SCAN. With a hole the bands' fillings are held, with few or no empty bands, so VASP's warnings of too few bands and of their order are expected. The energy is minimised until a step gains under 3 meV, or for at most 16 steps (twice, if those still gain over 30), in PBEsol from the ground state's orbitals, and then in each other functional from the last one's. That aims at the state which grows out of the ground state, though where the hole pulls an empty level down, electrons can drift into it. Charges are Bader's, from critic2, and count the hole's own. They're only a rough guide to a shift, since a hole makes its atom's basin swell, and the border between two atoms of one element moves easily. So a species' gain of Bader electrons overstates what the hole draws from the slab, most of all where its atom is bonded to the surface. A bond here is a distance within about 0.4 Å of the sum of two covalent radii.", "scale": "The calculation gives only differences, so each functional is made to match one measured line of each element, which no shift depends on: Ga 2p3/2 at 1116.4 eV from the Fermi level in gallium (as given by the X-Ray Data Booklet), with HSE06 made to match r²SCAN on GaMe3 gas instead; N 1s at 405.52 eV in NH3 gas (as given by Jana and Herbert, 2023). ", "known_errors": "Our lab check was on OH, water and small molecules on oxides, half of them on TiO₂. r²SCAN missed 14 measured shifts between two lines of one element in one sample by 0.30 eV on average, or 11% of their mean size (HSE06 by 0.31 eV and PBEsol by 0.29 eV), and by 1.1 at most, and had the right sign in 14 of the 14 of 0.2 eV or more. It missed 4 distances between lines of unlike elements by 0.34 eV on average, or 0.16% (HSE06 by 0.26 eV and PBEsol by 0.53 eV), and by 0.5 at most. That met our own marks. It had no case like this one, with such a species on this sort of substrate, so these values' errors may be larger. The scale of Ga is set in a metallic crystal, and carries over to other materials less well. On such scales r²SCAN's binding energies of gases were off from measurements by -0.1 to +0.1 eV for Sn, -1.2 to -0.3 eV for Ti, -1.1 to -0.3 eV for Cr, +0.3 to +0.4 eV for Fe and +0.2 to +0.9 eV for Co (at most 0.3%), and no other element was tested. A distance between such a line and another element's has that error too, and shifts between like compounds should be surer. On the molecules by which we chose the PAW files, r²SCAN's shifts differed on average from those of all-electron PySCF, whose whole core relaxes, by 0.04 eV for Ga (2%; 4 molecules; 0.29 eV in the final-state part alone) and 0.04 eV for N (1%; 8 molecules; 0.02 eV in the final-state part alone). In tests on a few insulators and semiconductors, a line moved by 0.03 eV on average and 0.16 at most with the holes twice as far apart, at the same coverage (21 holes, in PBEsol); by 0.03 eV on average and 0.10 at most with a thicker slab (9 holes, in PBEsol); by 0.01 eV on average and 0.08 at most with a finer k-mesh (15 holes, in PBEsol); by 0.03 eV on average and 0.13 at most with a cutoff of 600 eV and exact projectors (9 holes, in r²SCAN). Between our thin slabs of one compound, the distance of the substrate's own lines from each other varies by up to about 0.4 eV (0.7 in SrTiO₃). No shift of a surface species from a free molecule was checked against measurements, and such a one also has the error of the face's vacuum level. The lines are for this coverage, and include the field of the species in the other cells. In three PBEsol tests outside metals, a quarter of the coverage moved a line by 0.14 to 0.37 eV, or 14 to 27% of the species' change to the vacuum level. A line also depends on its structure: bonds 0.02 Å shorter moved one molecule's Hf 4f by 0.22 eV.", "substrate": {"about": "Its own lines are of a hole on one atom near the clean slab's middle, which is only 5 Å under its outermost atoms, moved by their initial-state shifts to the mean of that element's atoms there.", "binding_energy_eV": {"Ga 2p3/2": {"r²SCAN": 1121.56, "HSE06": 1121.52, "PBEsol": 1121.49}, "N 1s": {"r²SCAN": 401.79, "HSE06": 401.79, "PBEsol": 402.08}}, "electronic_permittivity_in_the_slab's_middle_in_r²SCAN": 5.9, "change_of_the_vacuum_level_from_the_clean_face's_in_r²SCAN_eV": -0.05}, "lines": [{"line": "Ga 2p3/2", "atom": "Ga1", "which_is": "surface Ga bonded to H and 3 N", "atoms_like_it_with_itself": 1, "bond_lengths_ang": {"H": [1.55], "N": [1.97, 1.97, 1.98]}, "height_over_the_clean_face's_outermost_heavy_atom_ang": 0.2, "binding_energy_eV": {"r²SCAN": 1121.84, "HSE06": 1121.78, "PBEsol": 1121.75}, "shifts": [{"from": "the substrate's own line", "eV": {"r²SCAN": 0.28, "HSE06": 0.27, "PBEsol": 0.26}, "initial-state_part_in_r²SCAN_eV": 0.06, "final-state_part_in_r²SCAN_eV": 0.22}], "in_r²SCAN": {"bader_charge_without_and_with_the_hole_e": [1.46, 1.78], "correction_for_the_hole's_images_already_included_eV": 3.06}}, {"line": "N 1s", "atom": "N2", "which_is": "surface N bonded to H and 3 Ga", "atoms_like_it_with_itself": 1, "bond_lengths_ang": {"H": [1.02], "Ga": [1.93, 1.93, 1.98]}, "height_over_the_clean_face's_outermost_heavy_atom_ang": 0.0, "binding_energy_eV": {"r²SCAN": 402.67, "HSE06": 402.66, "PBEsol": 402.86}, "shifts": [{"from": "the substrate's own line", "eV": {"r²SCAN": 0.88, "HSE06": 0.87, "PBEsol": 0.78}, "initial-state_part_in_r²SCAN_eV": 0.12, "final-state_part_in_r²SCAN_eV": 0.76}], "in_r²SCAN": {"bader_charge_without_and_with_the_hole_e": [-1.49, -1.31], "correction_for_the_hole's_images_already_included_eV": 3.03}}], "agreement_of_the_functionals": {"shifts_whose_sign_they_agree_on": 2, "shifts_whose_sign_they_disagree_on": 0, "their_mean_span": "0.06 eV, or 10% of the shifts' mean size"}, "clean_face's_top_atoms'_binding_energies_in_r²SCAN_eV": ["N bonded to 3 Ga, 0.0 Å deep: 400.98", "Ga bonded to 3 N, 0.3 Å deep: 1122.21", "Ga bonded to 4 N, 0.8 Å deep: 1121.22", "N bonded to 4 Ga, 0.9 Å deep: 402.21"], "structure": {"about": "In Å, with z along the outward normal. The atoms with lines are numbered, and the rest of the species and the slab's nearest atoms follow.", "cell_ang": [[10.845, 0.0, 0.0], [-4.937, 9.095, 0.0], [0.0, 0.0, 21.0]], "atoms": ["Ga1 0.00 0.00 0.00", "N2 -0.94 1.73 -0.18", "H -1.10 2.02 0.79", "H 0.20 -0.35 1.49", "Ga -2.67 1.52 -1.01", "Ga 0.18 3.07 -1.01", "N -1.09 -1.27 -1.03", "N 1.66 0.23 -1.03", "N -2.34 1.00 -2.88", "N 0.43 2.50 -2.88", "Ga -0.19 -2.98 -0.95", "Ga 2.61 -1.46 -0.95", "N 1.37 -5.85 -1.04", "N 4.16 -4.34 -1.04", "N -3.73 0.24 -0.14", "N 1.84 3.26 -0.14", "N 1.51 -2.79 -0.18", "Ga -2.87 -1.34 -0.41", "Ga 2.69 1.67 -0.41", "Ga -1.40 -0.71 -2.89", "Ga 1.35 0.79 -2.89", "Ga 2.36 -4.35 -0.44"]}, "run_times": ["the ground state of a slab in VASP, in PBEsol and then r²SCAN and then HSE06, with its answer to a field (98 atoms): 1,600 s on 16 vCPUs (Intel Xeon).", "a core hole of a slab in VASP, in PBEsol and then r²SCAN and then HSE06, 2 runs (98 atoms): 771 to 887 s each on 16 vCPUs (AMD EPYC)."]}